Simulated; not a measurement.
{"material": "Au(111) on TiSi(001) (FeB structure)", "family": "metal films on silicides and a germanide", "design": {"metal": "Au(111)", "substrate": "TiSi(001)"}, "interface": "Au(111) on TiSi(001) (FeB structure)", "metal_structure": "fcc", "model": "A clean film on a clean face, at 0 K. It is strained to a common cell with at least six of its atoms to a layer, and never to a smaller one or a multiple of that, even where the two lattices match, so it usually meets the face at many different sites. The work of adhesion is the work to part them, or twice the metal's surface energy if that is less. The contact angle follows from it by the Young–Dupré equation.", "method": "r²SCAN+rVV10 with PAW at 450 eV, in the DFT code. The learned potential PET-MAD searched for the face's reconstruction and the film's placing, and DFT relaxed the lowest that it found, with the ceramic's lower half held and the film's outer layers rigid. There is no dipole correction. The metal's surface energy is for the film's own strain, by r²SCAN+rVV10, with its own PAW datasets and a smooth cutoff centred on 420 eV. The crystal was strained in the plane as the film is, and its planes' spacing was relaxed. A slab of eight such planes, with one cell in the plane and so no room to reconstruct, was relaxed along its normal, and counted from that crystal. Left free, its planes had moved sideways by under 0.5 Å. With no strain that method gives 1.21 J/m², against 1.22 at 450 eV in the DFT code. Each material's crystal, the ceramic's surface energy and an insulator's band edges were calculated once beforehand, and aren't among this design's timed runs. The crystals and edges are from the DFT code, and a surface energy whose method isn't given above is from the DFT code.", "check_against_measurements": {"summary": "No measurement of wetting was found for these crystals, so the values are unchecked. On insulating oxides and halides, the same method's changes were 0.73 J/m² off, against 0.84 for predicting none.", "properties": {}}, "caution": "Some of these results are doubtful; see the notes after them.", "work_of_adhesion_J_per_m2": 2.04, "work_to_part_J_per_m2": 2.71, "work_to_part_before_sides_relax_J_per_m2": 3.6, "work_to_part_by_PET_MAD_J_per_m2": 2.05, "given_back_as_sides_relax_J_per_m2": {"film": 0.62, "ceramic": 0.27}, "contact_angle_degrees": 0, "metal_surface_energy_J_per_m2": 1.02, "ceramic_surface_energy_mean_of_both_faces_J_per_m2": 2.23, "first_layer_above_highest_ceramic_atom_angstrom": 1.77, "first_layer_to_nearest_ceramic_atom": {"Au–Ti": {"least_angstrom": 2.82, "mean_angstrom": 2.9, "film_atoms": 7, "film_atoms_near_the_least": 7, "near_means_within_angstrom": 0.35}, "Au–Si": {"least_angstrom": 2.38, "mean_angstrom": 2.8, "film_atoms": 7, "film_atoms_near_the_least": 5, "near_means_within_angstrom": 0.35}}, "in_the_top_angstrom_of_a_cell_of_the_bare_face": "2 Si and 1 Ti", "area_angstrom2": 47.1, "film_principal_strains": [-0.023, -0.0542], "angle_as_laid_between_film_shortest_in_plane_bond_and_face_shortest_repeat_degrees": 19.7, "k_mesh": [4, 4, 1], "crystals": ["TiSi is indexed in Pnma, with a = 6.490 Å, b = 3.627 Å, c = 4.982 Å, as DFT relaxed it. It started from the Materials Project's entry mp-7092, which PET-MAD relaxed first."], "structure_relaxed_by_PET_MAD": {"cell_angstrom": [[0.0, -7.255, 0.0], [6.49, -3.627, 0.0], [0.0, 0.0, 29.405]], "elements": ["Ti", "Ti", "Si", "Si", "Si", "Si", "Ti", "Ti", "Ti", "Ti", "Si", "Si", "Si", "Si", "Ti", "Ti", "Ti", "Ti", "Si", "Si", "Si", "Si", "Ti", "Ti", "Ti", "Ti", "Si", "Si", "Si", "Si", "Ti", "Ti", "Au", "Au", "Au", "Au", "Au", "Au", "Au", "Au", "Au", "Au", "Au", "Au", "Au", "Au", "Au", "Au", "Au", "Au", "Au", "Au", "Au", "Au", "Au", "Au", "Au", "Au", "Au", "Au"], "positions_angstrom": [[1.358, -6.347, 5.613], [1.358, -2.719, 5.613], [3.041, -4.533, 5.5], [3.041, -8.161, 5.5], [6.218, -4.533, 6.439], [6.218, -8.161, 6.439], [4.352, -6.347, 6.701], [4.352, -2.72, 6.701], [2.085, -4.534, 7.97], [2.085, -8.161, 7.97], [0.266, -6.348, 8.013], [0.266, -2.72, 8.013], [3.531, -6.348, 9.078], [3.531, -2.72, 9.078], [5.349, -4.534, 9.159], [5.349, -8.162, 9.159], [1.154, -6.344, 10.444], [1.151, -2.726, 10.444], [2.967, -4.533, 10.54], [2.975, -8.162, 10.523], [6.186, -4.53, 11.547], [6.18, -8.167, 11.572], [4.359, -6.346, 11.752], [4.357, -2.724, 11.759], [2.162, -4.535, 12.979], [2.172, -8.162, 12.915], [0.287, -6.352, 12.913], [0.274, -2.719, 12.897], [3.551, -6.404, 14.249], [3.536, -2.667, 14.265], [5.289, -4.523, 14.06], [5.411, -8.182, 14.205], [5.192, -10.328, 16.485], [3.207, -8.268, 16.218], [2.896, -11.738, 15.886], [1.071, -9.747, 15.123], [7.641, -10.2, 15.138], [6.792, -15.403, 16.867], [5.045, -13.355, 16.387], [4.433, -11.538, 18.939], [3.459, -8.841, 18.969], [2.59, -6.289, 18.231], [1.699, -10.93, 19.097], [7.213, -12.057, 17.772], [6.408, -9.625, 19.153], [5.414, -14.098, 19.085], [4.171, -13.12, 21.538], [3.244, -10.529, 21.538], [2.317, -7.938, 21.538], [1.39, -5.347, 21.538], [6.953, -13.638, 21.538], [6.026, -11.048, 21.538], [5.098, -8.456, 21.538], [4.789, -10.011, 23.905], [3.862, -7.42, 23.905], [2.935, -12.084, 23.905], [2.008, -9.493, 23.905], [7.571, -10.529, 23.905], [6.644, -15.193, 23.905], [5.716, -12.602, 23.905]]}, "structure_relaxed_by_DFT": {"cell_angstrom": [[0.0, -7.255, 0.0], [6.49, -3.627, 0.0], [0.0, 0.0, 29.405]], "elements": ["Ti", "Ti", "Si", "Si", "Si", "Si", "Ti", "Ti", "Ti", "Ti", "Si", "Si", "Si", "Si", "Ti", "Ti", "Ti", "Ti", "Si", "Si", "Si", "Si", "Ti", "Ti", "Ti", "Ti", "Si", "Si", "Si", "Si", "Ti", "Ti", "Au", "Au", "Au", "Au", "Au", "Au", "Au", "Au", "Au", "Au", "Au", "Au", "Au", "Au", "Au", "Au", "Au", "Au", "Au", "Au", "Au", "Au", "Au", "Au", "Au", "Au", "Au", "Au"], "positions_angstrom": [[1.358, -6.347, 5.613], [1.358, -2.719, 5.613], [3.041, -4.533, 5.5], [3.041, -8.161, 5.5], [6.218, -4.533, 6.439], [6.218, -8.161, 6.439], [4.352, -6.347, 6.701], [4.352, -2.72, 6.701], [2.085, -4.534, 7.97], [2.085, -8.161, 7.97], [0.266, -6.348, 8.013], [0.266, -2.72, 8.013], [3.531, -6.348, 9.078], [3.531, -2.72, 9.078], [5.349, -4.534, 9.159], [5.349, -8.162, 9.159], [1.146, -6.342, 10.458], [1.144, -2.723, 10.457], [2.968, -4.533, 10.549], [2.969, -8.16, 10.536], [6.185, -4.528, 11.566], [6.182, -8.161, 11.57], [4.353, -6.348, 11.738], [4.357, -2.717, 11.731], [2.131, -4.531, 12.972], [2.146, -8.159, 12.928], [0.256, -6.338, 12.946], [0.247, -2.723, 12.932], [3.531, -6.389, 14.25], [3.521, -2.677, 14.242], [5.289, -4.516, 14.097], [5.394, -8.171, 14.212], [5.138, -10.331, 16.536], [3.23, -8.272, 16.175], [2.824, -11.723, 15.878], [1.016, -9.666, 15.162], [7.596, -10.273, 15.173], [6.741, -15.401, 16.788], [4.996, -13.325, 16.427], [4.463, -11.556, 18.942], [3.472, -8.829, 18.911], [2.63, -6.283, 18.178], [1.732, -10.941, 18.97], [7.248, -12.069, 17.762], [6.46, -9.646, 19.056], [5.458, -14.122, 19.037], [4.172, -13.121, 21.388], [3.244, -10.53, 21.388], [2.317, -7.939, 21.388], [1.39, -5.348, 21.388], [6.953, -13.639, 21.388], [6.026, -11.048, 21.388], [5.099, -8.457, 21.388], [4.79, -10.011, 23.755], [3.863, -7.42, 23.755], [2.935, -12.084, 23.755], [2.008, -9.493, 23.755], [7.571, -10.53, 23.755], [6.644, -15.193, 23.755], [5.717, -12.602, 23.755]]}, "work_of_adhesion_is_capped": "The calculated work to part is larger than the metal's own work of cohesion, so the work of adhesion is the latter. The work to part is the interface's, and a margin of under about 0.1 J/m² doesn't settle which would break first.", "notes_on_the_results": {"warnings": ["The first layer's atoms have moved sideways against one another by 0.6 Å in rms, so that layer has turned or rearranged under the rest of the film, and the results are for that structure. In PET-MAD this placing takes 2.05 J/m² to part, against a median of 1.93 for all 16.", "Relaxed from where they part, the two sides would give 2.78 J/m². The work to part is less, since a side lies lower when it's relaxed as it was first made.", "To fit the cell, the film's area is reduced by over 5%. The metal's surface energy is that strained film's. The comparison with measurements used unstrained ones, so it doesn't test this one.", "The work to part, the contact angle and any cap on the work of adhesion are the strained film's too. A thick film or a drop would shed the strain, and its values would need a less strained cell.", "In every placing that PET-MAD tried, some atom left its layer, so this interface is not abrupt."]}, "run_times": ["search of a film's placings with PET-MAD (60 atoms): 80 s on 16 vCPUs (AMD EPYC).", "r²SCAN+rVV10 relaxation of a slab, 5 runs (28 to 60 atoms): 33 to 478 s each on 16 vCPUs (AMD EPYC).", "r²SCAN+rVV10 relaxation of a metal's crystal and slab, 4 runs (8 atoms): 27 to 128 s each on 16 vCPUs (AMD EPYC, Intel Xeon)."]}